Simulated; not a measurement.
{"formula": "NbSbTe4", "space_group": "Cmc2_1", "property": "electric field gradients and quadrupole couplings", "method": {"name": "r²SCAN+rVV10", "program": "dft", "known_error": "In our tests on 74 crystals, 83 quadrupole couplings of various elements lay typically 10% from the measured ones, and within 25% four times in five, though small ones can be far off."}, "notes": ["The gradients are for atoms at rest. Vzz is the tensor's principal value of largest size. A coupling is the size of eQVzz/h, for the isotope's tabulated quadrupole moment Q (Stone, IAEA, INDC(NDS)-0833, 2021). A site's number counts its element's sites in the structure's order.", "Spin–orbit coupling is left out, which can move the gradients at and beside Sb and Te. In our tests it moved some heavy elements' by next to nothing, and Bi's in Bi₂Se₃ by over half.", "At Nb, Te1, Te2, Te3 and Te4, a coarser mesh of k-points may change the gradient by up to a quarter, or by 0.04 × 10²¹ V/m² where it is small."], "caution": "Some of these results are doubtful; see the notes after them.", "structure": {"cell": {"a": 3.85, "b": 16.193, "c": 11.547}, "sites": [["Nb", "4a", 0, 0.1414, 0], ["Sb", "4a", 0, 0.2785, 0.1783], ["Te", "4a", 0, 0.0981, 0.7514], ["Te", "4a", 0, 0.2349, 0.4218], ["Te", "4a", 0, 0.3795, 0.6818], ["Te", "4a", 0, 0.4857, 0.4493]], "relaxed_in": "r²SCAN+rVV10", "starting_structure": "a calculated one from the Alexandria database"}, "values": {"sites": {"Nb": {"Vzz_1e21_V_per_m2": -1.6, "asymmetry": 0.25, "isotope": "93Nb", "quadrupole_coupling_size_MHz": 12.4, "highest_NQR_line_MHz": 2.06}, "Sb": {"Vzz_1e21_V_per_m2": 11.4, "asymmetry": 0.85, "Vzz_axis": "at 37° to its shortest bond (to Te)", "isotope": "121Sb", "quadrupole_coupling_size_MHz": 149, "highest_NQR_line_MHz": 40.4}, "Te1": {"Vzz_1e21_V_per_m2": -34.9, "asymmetry": 0.93}, "Te2": {"Vzz_1e21_V_per_m2": 32.1, "asymmetry": 0.34}, "Te3": {"Vzz_1e21_V_per_m2": -2.7, "asymmetry": 0.94}, "Te4": {"Vzz_1e21_V_per_m2": 9.63, "asymmetry": 0.83}}}, "ground_state": {"method": "r²SCAN+rVV10", "program": "dft", "energy_above_hull_meV_per_atom": 110, "magnetic_order": "none"}, "notes_on_the_results": {"notes": ["By Löwdin's projections, Sb's p orbital along the axis of Vzz holds 0.93 electrons, and the two across it 1.03 each on average. These counts move charge from anions to cations, so they compare only between sites with like neighbours, and to about 0.03 electron. In our tests an imbalance of under 0.2 electron followed the gradient poorly.", "Where the asymmetry is near 1, Vzz's sign and axis say little."]}, "run_times": {"this_property": ["r²SCAN+rVV10 single point with electric field gradients, 2 runs (12 atoms): 38 s (270 k-points) and 56 s (640 k-points) on 16 vCPUs (Intel Xeon).", "r²SCAN+rVV10 single point (12 atoms, 270 k-points): 61 s on 16 vCPUs (Intel Xeon).", "Together these used 41 vCPU-minutes."]}}